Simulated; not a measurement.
{"material": "amorphous La₀.₇Al₀.₃O₁.₅ on Ge", "family": "amorphous insulators on silicon, germanium and other cubic channels", "design": {"channel": "Ge", "host": "La", "guest": "Al", "share": 0.3, "nitrogen": 0}, "what": "one periodic stack of amorphous La₀.₇Al₀.₃O₁.₅ and Ge(001), with two interfaces", "formula": "Al15La35Ge88O91", "method": "A stack is periodic, with two abrupt interfaces on Ge(001), and has no native oxide, interlayer, hydrogen or fixed charge. The insulator has just enough extra anions to take the electrons of the faces' cut bonds. The insulator was melted and quenched between the faces by the learned potential PET-MAD, with every mass set to 25 u, under restraints that keep the channel whole, its back bonds free of anions, the anions apart and the film unpolarised. Then r²SCAN relaxed it for up to about eight steps at one k-point, with the channel's inner planes held, and lined up the two sides by the potentials at their atoms. The insulator's edges are medians over 6 cells of the glass alone, which PET-MAD quenched and r²SCAN relaxed. They are from PBE0 with 1/ε∞ of exact exchange, in one snapshot of PET-MAD's zero-point and 300 K vibrations. The channel's edges are HSE06's at r²SCAN's lattice, with the valence edge raised as spin–orbit coupling raises r²SCAN's. The code is our DFT code, but for the channel's lattice and spin–orbit shift and the glass's ε∞, which are VASP's.", "check_against_measurements": {"summary": "This method failed its check, against internal photoemission from one group on 12 channels and photoemission from seven groups on silicon. Between channels, a change in the insulator's conduction edge over the channel's valence edge was 0.68 eV off (root mean square), where 0.5 was allowed and predicting no change gives 0.70. A change of insulator was 0.69 eV off for electrons, against 0.64, and 0.87 for holes, against 0.92. Without silica, both were about twice as far off as predicting no change. Against internal photoemission, the conduction edges of insulators other than silica lay 0.5 eV too low on silicon, on average, and 0.5 eV too high on germanium. Barriers for holes were 0.7 eV too high on average, and Al₂O₃'s and HfO₂'s on silicon 0.9 to 2.3 eV too high. Nine of the alloy channels weren't compared, SiGe among them. The channel's gap, which the barrier for electrons subtracts, is unchecked, as are the density, the permittivity and the bonds.", "properties": {}}, "caveats": ["The potential feels no long-range field, and it sets where the ions near the interface end up, and so the interface's dipole. Melting eight pairs again in r²SCAN moved their mean barriers by up to 0.7 eV, and the standard errors leave that out.", "A stack has a gap if r²SCAN gives it over 0.3 eV at its one k-point. The others are averaged in, and the mean is unsound if they are the majority.", "By our own rule, a cell is partly crystallised if its cations' strongest Bragg peak is over half a perfect crystal's. Glassy ones have 0.15 to 0.4 of it, and some lie between.", "The hybrid's gaps of these glasses can miss those of real films by about 2 eV either way. Silica's is 9.9 eV against a measured 8.9 (Afanas'ev and Stesmans, 2000)."], "against_photoemission": "This very pair wasn't compared. In the check's Hf₂La₂O₇ on Ge, the insulator's conduction edge over the channel's valence edge is 0.71 eV above one group's measured value, and the barrier for holes is 0.65 eV below what follows from that group's gap of the insulator. This design may miss by another amount.", "this_stack": {"electron_barrier_ev": 2.678, "hole_barrier_ev": 2.211, "r2scan_gap_at_one_k_point_ev": 0.989}, "mean_of_all_stacks": {"electron_barrier_ev": 2.825, "hole_barrier_ev": 2.063, "percent_with_a_gap": 90.0}, "partly_crystallised": false, "strongest_bragg_peak_of_the_cations": 0.204, "mean_atom_of_the_channel_faces": {"bonds_to_insulator_anions": 2.062, "bonds_to_insulator_cations": 0.0, "bonds_along_the_face": 0.0, "share_with_under_four_bonds": 0.0}, "largest_force_left_ev_angstrom": 0.083, "quench_ps": 14.1, "structure_from_learned_potential": {"lattice_angstrom": [[11.361, 0.0, 0.0], [0.0, 11.361, 0.0], [0.0, 0.0, 34.071]], "sites_fractional": [["Ge", 0.9903, 0.9718, 0.4136], ["Ge", 0.2818, 0.2772, 0.4253], ["Ge", 0.9833, 0.4879, 0.4165], ["Ge", 0.2769, 0.7866, 0.4183], ["Ge", 0.4971, 0.9951, 0.4117], ["Ge", 0.7634, 0.2721, 0.4088], ["Ge", 0.4916, 0.4887, 0.4222], ["Ge", 0.7594, 0.7769, 0.4167], ["Ge", 0.1387, 0.3805, 0.3792], ["Ge", 0.3713, 0.1344, 0.3777], ["Ge", 0.1341, 0.8735, 0.3723], ["Ge", 0.377, 0.6273, 0.3807], ["Ge", 0.6166, 0.3852, 0.3741], ["Ge", 0.8785, 0.1199, 0.374], ["Ge", 0.6283, 0.8791, 0.3715], ["Ge", 0.8717, 0.6312, 0.3774], ["Ge", 0.009, 0.2525, 0.3354], ["Ge", 0.2526, 0.0077, 0.3333], ["Ge", 0.001, 0.7485, 0.334], ["Ge", 0.2554, 0.5053, 0.3357], ["Ge", 0.4989, 0.2508, 0.3341], ["Ge", 0.7535, 0.0018, 0.3319], ["Ge", 0.4993, 0.7469, 0.3348], ["Ge", 0.7505, 0.5047, 0.334], ["Ge", 0.125, 0.125, 0.2918], ["Ge", 0.375, 0.375, 0.2918], ["Ge", 0.125, 0.625, 0.2918], ["Ge", 0.375, 0.875, 0.2918], ["Ge", 0.625, 0.125, 0.2918], ["Ge", 0.875, 0.375, 0.2918], ["Ge", 0.625, 0.625, 0.2918], ["Ge", 0.875, 0.875, 0.2918], ["Ge", 0.0, 0.0, 0.2501], ["Ge", 0.25, 0.25, 0.2501], ["Ge", 0.0, 0.5, 0.2501], ["Ge", 0.25, 0.75, 0.2501], ["Ge", 0.5, 0.0, 0.2501], ["Ge", 0.75, 0.25, 0.2501], ["Ge", 0.5, 0.5, 0.2501], ["Ge", 0.75, 0.75, 0.2501], ["Ge", 0.125, 0.375, 0.2084], ["Ge", 0.375, 0.125, 0.2084], ["Ge", 0.125, 0.875, 0.2084], ["Ge", 0.375, 0.625, 0.2084], ["Ge", 0.625, 0.375, 0.2084], ["Ge", 0.875, 0.125, 0.2084], ["Ge", 0.625, 0.875, 0.2084], ["Ge", 0.875, 0.625, 0.2084], ["Ge", 0.0, 0.25, 0.1667], ["Ge", 0.25, 0.0, 0.1667], ["Ge", 0.0, 0.75, 0.1667], ["Ge", 0.25, 0.5, 0.1667], ["Ge", 0.5, 0.25, 0.1667], ["Ge", 0.75, 0.0, 0.1667], ["Ge", 0.5, 0.75, 0.1667], ["Ge", 0.75, 0.5, 0.1667], ["Ge", 0.125, 0.125, 0.125], ["Ge", 0.375, 0.375, 0.125], ["Ge", 0.125, 0.625, 0.125], ["Ge", 0.375, 0.875, 0.125], ["Ge", 0.625, 0.125, 0.125], ["Ge", 0.875, 0.375, 0.125], ["Ge", 0.625, 0.625, 0.125], ["Ge", 0.875, 0.875, 0.125], ["Ge", 0.0016, 0.9973, 0.0805], ["Ge", 0.2586, 0.243, 0.0822], ["Ge", 0.0028, 0.4927, 0.0821], ["Ge", 0.251, 0.7506, 0.0824], ["Ge", 0.5034, 0.9931, 0.082], ["Ge", 0.7526, 0.2478, 0.0838], ["Ge", 0.4949, 0.5012, 0.0828], ["Ge", 0.7534, 0.7466, 0.0813], ["Ge", 0.1396, 0.3713, 0.041], ["Ge", 0.3726, 0.1055, 0.0388], ["Ge", 0.1261, 0.8667, 0.0377], ["Ge", 0.3765, 0.6304, 0.0397], ["Ge", 0.6147, 0.3637, 0.0453], ["Ge", 0.8811, 0.133, 0.0399], ["Ge", 0.6285, 0.8711, 0.038], ["Ge", 0.8678, 0.6083, 0.0406], ["Ge", 0.0436, 0.2268, 0.9989], ["Ge", 0.257, 0.9784, 0.9909], ["Ge", 0.0105, 0.7159, 0.0003], ["Ge", 0.2336, 0.5236, 0.9991], ["Ge", 0.5175, 0.2202, 0.0022], ["Ge", 0.7398, 0.0206, 0.9991], ["Ge", 0.4908, 0.7597, 0.9947], ["Ge", 0.7195, 0.4899, 0.0017], ["O", 0.9944, 0.3154, 0.5298], ["Al", 0.1588, 0.8818, 0.653], ["O", 0.738, 0.0835, 0.7883], ["O", 0.5044, 0.961, 0.8951], ["Al", 0.1512, 0.9113, 0.4886], ["O", 0.0136, 0.5919, 0.868], ["La", 0.8995, 0.5435, 0.9232], ["O", 0.8711, 0.1023, 0.5111], ["O", 0.9794, 0.1177, 0.8949], ["La", 0.1592, 0.4646, 0.602], ["O", 0.2473, 0.9859, 0.9376], ["La", 0.1606, 0.4027, 0.7055], ["O", 0.5608, 0.0444, 0.4558], ["O", 0.8578, 0.0975, 0.6123], ["O", 0.3241, 0.5554, 0.7242], ["O", 0.3948, 0.3768, 0.4409], ["Al", 0.458, 0.2667, 0.5672], ["O", 0.2752, 0.5286, 0.65], ["O", 0.8099, 0.1094, 0.6929], ["La", 0.2763, 0.1747, 0.6248], ["O", 0.8697, 0.3704, 0.8856], ["La", 0.6532, 0.5177, 0.7694], ["La", 0.0297, 0.9442, 0.9271], ["O", 0.7887, 0.7157, 0.649], ["O", 0.697, 0.7612, 0.4643], ["Al", 0.038, 0.7429, 0.8604], ["Al", 0.6828, 0.3948, 0.598], ["La", 0.6682, 0.7183, 0.5865], ["O", 0.0833, 0.8525, 0.609], ["La", 0.6531, 0.3529, 0.8647], ["O", 0.4569, 0.6839, 0.6663], ["O", 0.8666, 0.8101, 0.5716], ["La", 0.3681, 0.8116, 0.902], ["La", 0.9593, 0.4889, 0.8099], ["O", 0.3458, 0.3536, 0.5876], ["La", 0.8811, 0.1742, 0.8314], ["O", 0.5389, 0.3575, 0.7303], ["La", 0.4755, 0.9067, 0.5037], ["O", 0.0524, 0.8664, 0.5255], ["O", 0.0641, 0.2217, 0.7029], ["O", 0.3087, 0.4922, 0.9559], ["Al", 0.5778, 0.5962, 0.9251], ["O", 0.4331, 0.1882, 0.5218], ["O", 0.1129, 0.5442, 0.7601], ["O", 0.2034, 0.1427, 0.5553], ["O", 0.8154, 0.6239, 0.7881], ["La", 0.8198, 0.5253, 0.6649], ["O", 0.5309, 0.7436, 0.9431], ["O", 0.4932, 0.2044, 0.8504], ["La", 0.8729, 0.9056, 0.6407], ["La", 0.3425, 0.3002, 0.8202], ["Al", 0.262, 0.5868, 0.7713], ["O", 0.5194, 0.1259, 0.7009], ["O", 0.8994, 0.3546, 0.4061], ["O", 0.8934, 0.855, 0.739], ["O", 0.7228, 0.1605, 0.8767], ["O", 0.0276, 0.4674, 0.66], ["La", 0.7094, 0.2278, 0.7389], ["Al", 0.4184, 0.7903, 0.7844], ["O", 0.6248, 0.5348, 0.6119], ["La", 0.3904, 0.1241, 0.9068], ["O", 0.4641, 0.6383, 0.8799], ["La", 0.7177, 0.839, 0.9074], ["O", 0.4691, 0.1499, 0.6019], ["O", 0.8356, 0.4206, 0.5949], ["O", 0.6637, 0.3222, 0.644], ["O", 0.3735, 0.8593, 0.9798], ["Al", 0.4004, 0.3955, 0.9316], ["O", 0.6364, 0.134, 0.9793], ["O", 0.6844, 0.8696, 0.8451], ["O", 0.9464, 0.7595, 0.9553], ["O", 0.392, 0.8982, 0.8209], ["O", 0.0585, 0.3118, 0.8268], ["O", 0.5364, 0.7291, 0.5261], ["La", 0.8406, 0.8376, 0.8037], ["O", 0.6078, 0.3153, 0.5607], ["O", 0.8279, 0.3729, 0.712], ["O", 0.7629, 0.2604, 0.4601], ["O", 0.0411, 0.7709, 0.8092], ["O", 0.4392, 0.2659, 0.9594], ["O", 0.9852, 0.4725, 0.4675], ["O", 0.1097, 0.605, 0.9795], ["La", 0.8365, 0.9036, 0.5086], ["O", 0.8107, 0.9921, 0.9529], ["Al", 0.2859, 0.1437, 0.5123], ["O", 0.6488, 0.577, 0.7032], ["O", 0.4827, 0.8603, 0.743], ["La", 0.0747, 0.7622, 0.7389], ["O", 0.7716, 0.3552, 0.8015], ["O", 0.3574, 0.1865, 0.7599], ["O", 0.5692, 0.5435, 0.4622], ["O", 0.9857, 0.0218, 0.8036], ["O", 0.2426, 0.1303, 0.8567], ["O", 0.5384, 0.4465, 0.9167], ["O", 0.0499, 0.6249, 0.566], ["Al", 0.3135, 0.6477, 0.681], ["La", 0.5723, 0.024, 0.8286], ["La", 0.6539, 0.1687, 0.5084], ["O", 0.2021, 0.7848, 0.4631], ["O", 0.5036, 0.6658, 0.7958], ["La", 0.005, 0.1435, 0.5664], ["O", 0.1691, 0.9567, 0.7516], ["O", 0.269, 0.9896, 0.6561], ["O", 0.7199, 0.6259, 0.9046], ["O", 0.875, 0.877, 0.4338], ["La", 0.1783, 0.9586, 0.8204], ["O", 0.406, 0.8751, 0.4321], ["O", 0.6495, 0.902, 0.639], ["Al", 0.6287, 0.6476, 0.4943], ["O", 0.1092, 0.0921, 0.9838], ["O", 0.7384, 0.6082, 0.5281], ["O", 0.0369, 0.9267, 0.6811], ["O", 0.6183, 0.584, 0.979], ["La", 0.9835, 0.2411, 0.4709], ["O", 0.091, 0.2701, 0.615], ["O", 0.2119, 0.762, 0.6816], ["La", 0.9113, 0.5045, 0.5346], ["La", 0.6122, 0.7769, 0.6933], ["La", 0.9829, 0.0516, 0.7339], ["La", 0.1099, 0.2786, 0.8898], ["La", 0.3438, 0.9941, 0.7208], ["O", 0.7873, 0.4087, 0.9638], ["O", 0.9145, 0.8288, 0.8773], ["O", 0.1573, 0.8258, 0.8797], ["La", 0.4967, 0.4653, 0.6665], ["O", 0.2734, 0.7405, 0.7733], ["O", 0.3174, 0.3303, 0.8937], ["O", 0.058, 0.0102, 0.4591], ["O", 0.5262, 0.4421, 0.823], ["O", 0.221, 0.2237, 0.4703], ["La", 0.8223, 0.2148, 0.934], ["O", 0.6526, 0.9735, 0.529], ["O", 0.0134, 0.2994, 0.9538], ["O", 0.3421, 0.2986, 0.6824], ["Al", 0.4357, 0.2466, 0.72], ["La", 0.9168, 0.261, 0.6574], ["Al", 0.4481, 0.5729, 0.8335], ["O", 0.3099, 0.5193, 0.8146], ["La", 0.6291, 0.1079, 0.6403], ["Al", 0.0248, 0.7787, 0.5684], ["O", 0.2801, 0.9915, 0.4996]]}, "structure_after_r2scan": {"lattice_angstrom": [[11.361, 0.0, 0.0], [0.0, 11.361, 0.0], [0.0, 0.0, 34.071]], "sites_fractional": [["Ge", 0.9857, 0.9738, 0.4131], ["Ge", 0.2764, 0.2812, 0.4246], ["Ge", 0.9787, 0.4878, 0.4161], ["Ge", 0.2719, 0.7897, 0.4176], ["Ge", 0.4932, 0.9967, 0.4116], ["Ge", 0.7607, 0.2732, 0.4085], ["Ge", 0.4878, 0.4893, 0.4216], ["Ge", 0.7561, 0.78, 0.4157], ["Ge", 0.1349, 0.3844, 0.3788], ["Ge", 0.3683, 0.136, 0.3779], ["Ge", 0.1301, 0.8763, 0.3718], ["Ge", 0.3738, 0.6294, 0.381], ["Ge", 0.6144, 0.3852, 0.374], ["Ge", 0.8743, 0.1212, 0.3741], ["Ge", 0.6246, 0.8819, 0.3712], ["Ge", 0.8683, 0.6315, 0.3777], ["Ge", 0.0071, 0.2526, 0.3355], ["Ge", 0.252, 0.0078, 0.3329], ["Ge", 0.9994, 0.7477, 0.3336], ["Ge", 0.2554, 0.5055, 0.335], ["Ge", 0.4978, 0.2502, 0.3336], ["Ge", 0.7527, 0.0011, 0.3313], ["Ge", 0.498, 0.7468, 0.3344], ["Ge", 0.7495, 0.5036, 0.3336], ["Ge", 0.125, 0.125, 0.2918], ["Ge", 0.375, 0.375, 0.2918], ["Ge", 0.125, 0.625, 0.2918], ["Ge", 0.375, 0.875, 0.2918], ["Ge", 0.625, 0.125, 0.2918], ["Ge", 0.875, 0.375, 0.2918], ["Ge", 0.625, 0.625, 0.2918], ["Ge", 0.875, 0.875, 0.2918], ["Ge", 0.0, 0.0, 0.2501], ["Ge", 0.25, 0.25, 0.2501], ["Ge", 0.0, 0.5, 0.2501], ["Ge", 0.25, 0.75, 0.2501], ["Ge", 0.5, 0.0, 0.2501], ["Ge", 0.75, 0.25, 0.2501], ["Ge", 0.5, 0.5, 0.2501], ["Ge", 0.75, 0.75, 0.2501], ["Ge", 0.125, 0.375, 0.2084], ["Ge", 0.375, 0.125, 0.2084], ["Ge", 0.125, 0.875, 0.2084], ["Ge", 0.375, 0.625, 0.2084], ["Ge", 0.625, 0.375, 0.2084], ["Ge", 0.875, 0.125, 0.2084], ["Ge", 0.625, 0.875, 0.2084], ["Ge", 0.875, 0.625, 0.2084], ["Ge", 0.0, 0.25, 0.1667], ["Ge", 0.25, 0.0, 0.1667], ["Ge", 0.0, 0.75, 0.1667], ["Ge", 0.25, 0.5, 0.1667], ["Ge", 0.5, 0.25, 0.1667], ["Ge", 0.75, 0.0, 0.1667], ["Ge", 0.5, 0.75, 0.1667], ["Ge", 0.75, 0.5, 0.1667], ["Ge", 0.125, 0.125, 0.125], ["Ge", 0.375, 0.375, 0.125], ["Ge", 0.125, 0.625, 0.125], ["Ge", 0.375, 0.875, 0.125], ["Ge", 0.625, 0.125, 0.125], ["Ge", 0.875, 0.375, 0.125], ["Ge", 0.625, 0.625, 0.125], ["Ge", 0.875, 0.875, 0.125], ["Ge", 0.9986, 0.0033, 0.0811], ["Ge", 0.2562, 0.2436, 0.0825], ["Ge", 0.0004, 0.4946, 0.0825], ["Ge", 0.2485, 0.7546, 0.0833], ["Ge", 0.5033, 0.9929, 0.0823], ["Ge", 0.7497, 0.2507, 0.0847], ["Ge", 0.4921, 0.5035, 0.0845], ["Ge", 0.752, 0.7487, 0.0822], ["Ge", 0.1367, 0.3737, 0.0417], ["Ge", 0.3727, 0.107, 0.0394], ["Ge", 0.1227, 0.8734, 0.039], ["Ge", 0.3769, 0.6341, 0.0422], ["Ge", 0.6121, 0.3692, 0.0469], ["Ge", 0.8786, 0.1409, 0.0407], ["Ge", 0.6282, 0.8702, 0.0379], ["Ge", 0.8649, 0.6116, 0.041], ["Ge", 0.033, 0.2397, 0.9984], ["Ge", 0.2737, 0.9597, 0.9944], ["Ge", 0.0086, 0.7226, 0.0025], ["Ge", 0.233, 0.5294, 0.0025], ["Ge", 0.5143, 0.227, 0.0041], ["Ge", 0.7373, 0.0271, 0.0017], ["Ge", 0.5031, 0.7432, 0.9954], ["Ge", 0.7094, 0.4991, 0.003], ["O", 0.9821, 0.3189, 0.5296], ["Al", 0.1495, 0.8898, 0.6534], ["O", 0.7276, 0.0965, 0.7896], ["O", 0.4961, 0.9741, 0.8974], ["Al", 0.1456, 0.9155, 0.4879], ["O", 0.012, 0.601, 0.8718], ["La", 0.8953, 0.5474, 0.9254], ["O", 0.8629, 0.1029, 0.5106], ["O", 0.97, 0.1293, 0.8972], ["La", 0.1519, 0.4703, 0.6019], ["O", 0.2513, 0.9835, 0.9431], ["La", 0.1512, 0.4108, 0.7056], ["O", 0.5562, 0.0448, 0.4557], ["O", 0.8483, 0.1061, 0.6121], ["O", 0.3161, 0.5645, 0.7236], ["O", 0.3899, 0.379, 0.4404], ["Al", 0.4503, 0.2752, 0.566], ["O", 0.2664, 0.5357, 0.6499], ["O", 0.8008, 0.1187, 0.6934], ["La", 0.2705, 0.1805, 0.6239], ["O", 0.8652, 0.3789, 0.8869], ["La", 0.654, 0.5236, 0.7683], ["La", 0.0298, 0.9579, 0.9296], ["O", 0.7783, 0.7243, 0.6481], ["O", 0.6917, 0.7627, 0.4627], ["Al", 0.0335, 0.7521, 0.8633], ["Al", 0.6752, 0.4033, 0.5971], ["La", 0.6607, 0.7251, 0.5864], ["O", 0.0753, 0.8637, 0.6089], ["La", 0.6469, 0.3634, 0.8647], ["O", 0.4449, 0.6942, 0.6657], ["O", 0.8617, 0.8174, 0.5713], ["La", 0.3664, 0.8213, 0.8987], ["La", 0.9572, 0.5026, 0.8117], ["O", 0.3378, 0.3609, 0.5868], ["La", 0.8741, 0.1844, 0.8321], ["O", 0.5293, 0.3681, 0.7296], ["La", 0.4682, 0.9077, 0.5033], ["O", 0.0472, 0.8714, 0.5249], ["O", 0.0462, 0.2352, 0.7059], ["O", 0.3099, 0.5034, 0.9594], ["Al", 0.5681, 0.6066, 0.9212], ["O", 0.4261, 0.1949, 0.521], ["O", 0.1062, 0.5539, 0.7604], ["O", 0.1962, 0.1485, 0.5542], ["O", 0.8106, 0.6322, 0.791], ["La", 0.8091, 0.5335, 0.6643], ["O", 0.5265, 0.7495, 0.9424], ["O", 0.4824, 0.2146, 0.8527], ["La", 0.8644, 0.9128, 0.6405], ["La", 0.3336, 0.3085, 0.8212], ["Al", 0.2562, 0.595, 0.7707], ["O", 0.5098, 0.1362, 0.701], ["O", 0.8988, 0.3519, 0.4073], ["O", 0.886, 0.8605, 0.7405], ["O", 0.7157, 0.1702, 0.8781], ["O", 0.017, 0.4737, 0.6602], ["La", 0.6983, 0.2351, 0.7386], ["Al", 0.4115, 0.7994, 0.785], ["O", 0.615, 0.5424, 0.6114], ["La", 0.3784, 0.1343, 0.909], ["O", 0.4633, 0.6443, 0.8786], ["La", 0.7165, 0.8484, 0.9091], ["O", 0.4625, 0.1586, 0.6008], ["O", 0.8271, 0.4332, 0.5938], ["O", 0.6608, 0.3307, 0.6432], ["O", 0.3728, 0.8405, 0.9854], ["Al", 0.3953, 0.4044, 0.9337], ["O", 0.6338, 0.1408, 0.9829], ["O", 0.6797, 0.8822, 0.8474], ["O", 0.9475, 0.7682, 0.958], ["O", 0.3852, 0.8997, 0.8243], ["O", 0.0551, 0.3235, 0.8283], ["O", 0.5291, 0.7309, 0.5244], ["La", 0.8351, 0.8438, 0.8052], ["O", 0.6007, 0.3225, 0.5601], ["O", 0.8083, 0.3905, 0.7145], ["O", 0.7538, 0.2618, 0.4597], ["O", 0.0357, 0.7768, 0.8119], ["O", 0.4367, 0.2754, 0.9618], ["O", 0.9806, 0.4796, 0.467], ["O", 0.1088, 0.6109, 0.9842], ["La", 0.8283, 0.9047, 0.5084], ["O", 0.8052, 0.9993, 0.9556], ["Al", 0.2799, 0.1483, 0.5116], ["O", 0.638, 0.5904, 0.703], ["O", 0.4746, 0.8753, 0.7446], ["La", 0.0692, 0.7715, 0.7398], ["O", 0.7666, 0.3649, 0.8037], ["O", 0.3514, 0.1995, 0.7613], ["O", 0.5646, 0.5444, 0.4617], ["O", 0.9773, 0.0301, 0.8047], ["O", 0.2314, 0.1357, 0.8606], ["O", 0.5318, 0.4559, 0.9183], ["O", 0.045, 0.6329, 0.5664], ["Al", 0.3026, 0.6559, 0.6805], ["La", 0.5649, 0.0345, 0.8305], ["La", 0.6472, 0.171, 0.5088], ["O", 0.1966, 0.7891, 0.4624], ["O", 0.4984, 0.6752, 0.7949], ["La", 0.9968, 0.1462, 0.5667], ["O", 0.1618, 0.9665, 0.7527], ["O", 0.2603, 0.9969, 0.6569], ["O", 0.716, 0.6332, 0.9069], ["O", 0.8727, 0.8774, 0.4333], ["La", 0.1677, 0.9673, 0.8216], ["O", 0.4023, 0.8755, 0.431], ["O", 0.6415, 0.9123, 0.6384], ["Al", 0.6237, 0.6505, 0.4933], ["O", 0.0884, 0.1081, 0.9799], ["O", 0.7349, 0.6171, 0.5271], ["O", 0.0279, 0.9345, 0.6816], ["O", 0.6034, 0.5971, 0.9824], ["La", 0.9768, 0.2421, 0.4715], ["O", 0.0824, 0.2721, 0.6159], ["O", 0.1991, 0.7679, 0.6815], ["La", 0.9068, 0.5124, 0.5342], ["La", 0.6002, 0.7873, 0.6929], ["La", 0.9727, 0.059, 0.7345], ["La", 0.0992, 0.2924, 0.8916], ["La", 0.3359, 0.0069, 0.7214], ["O", 0.7674, 0.4184, 0.9639], ["O", 0.9107, 0.8377, 0.8801], ["O", 0.1535, 0.8368, 0.8819], ["La", 0.4869, 0.4761, 0.6666], ["O", 0.2676, 0.7487, 0.7736], ["O", 0.3069, 0.3405, 0.8973], ["O", 0.0537, 0.0142, 0.4582], ["O", 0.5208, 0.4495, 0.8222], ["O", 0.2146, 0.2274, 0.4694], ["La", 0.8134, 0.2213, 0.9347], ["O", 0.6442, 0.975, 0.5291], ["O", 0.9987, 0.3255, 0.9562], ["O", 0.3299, 0.3039, 0.6828], ["Al", 0.4264, 0.2573, 0.72], ["La", 0.9072, 0.2698, 0.6575], ["Al", 0.4439, 0.5805, 0.8316], ["O", 0.3044, 0.5276, 0.8142], ["La", 0.622, 0.1174, 0.6398], ["Al", 0.0196, 0.7867, 0.5684], ["O", 0.2743, 0.9957, 0.499]]}, "definitions": "The barrier for holes is the channel's valence edge less the insulator's, and that for electrons is the insulator's conduction edge less the channel's. By our own rule, the glass's valence edge passes over one filled level for every 20 anions, which in oxides usually puts it 0.2 to 0.7 eV under the highest, and with nitrogen can put it further. Its conduction edge passes over up to as many empty levels that are spread over fewer than ten atoms.", "run_times": ["r²SCAN and HSE06 on the channel's crystal in our DFT code (8 atoms): 44 s on 16 vCPUs (Intel Xeon).", "melt, quench and vibrations of the glass with PET-MAD, 6 runs (100 atoms): 1,392 to 1,941 s each on 4 vCPUs (AMD EPYC).", "r²SCAN relaxation of the glass in our DFT code, 6 runs (100 atoms): 110 to 1,092 s each on 16 vCPUs (AMD EPYC, Intel Xeon).", "levels of the glass in our DFT code, once with HSE06 and twice with dielectric-dependent PBE0, 6 runs (100 atoms): 223 to 820 s each on 16 vCPUs (AMD EPYC, Intel Xeon).", "melt and quench of the insulator on the channel with PET-MAD, 10 runs (229 atoms): 606 to 1,008 s each on 16 vCPUs (AMD EPYC, Intel Xeon).", "r²SCAN relaxation of the stack in our DFT code, 10 runs (229 atoms): 385 to 1,187 s each on 16 vCPUs (Intel Xeon)."]}